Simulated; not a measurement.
{"material": "amorphous SiO₂/largely crystalline HfO₂ with an oxide layer of 50% Gd and 50% La, at 10.9×10¹⁴ cations/cm²", "family": "thinner and thicker dipole layers between amorphous silica and largely crystalline hafnia", "design": {"dopant": "Gd", "codopant": "La", "share": 50, "cations": 12}, "added_cations_1e14_per_cm2": {"Gd": 5.44, "La": 5.44}, "method": "Learned potentials made this structure. NEP89 quenched the two films, and PET-MAD relaxed them, and then, with every mass set to 25 u, melted the middle of the stack at 5000 K, held it at 3200 K for 4.5 ps, cooled it to 1400 K in 9 ps and then to 100 K, and relaxed it. r²SCAN in VASP at 420 eV (PAW, Γ point, dipole correction) then relaxed it for up to 12 steps, towards 0.12 eV/Å. Atoms tagged 0 stayed where the potentials put them, and those tagged 2 moved as one body. A threshold shift is the vacuum step of a blank, which is the same stack with a layer of HfO₂, less this stack's. The learned potential is poor for open 4f shells, so it melted Y in place of Gd, and only the DFT relaxation tells the two apart. There Gd is trivalent, with its 4f electrons held in the core, so their levels are left out of the gap. Our DFT code has no PAW file of Eu, Gd or Yb with 4f in the core, so VASP calculated these cells. The undoped ones are our DFT code's. The blank's layer has as many cations as this one. What HSE06 adds to the blank is taken from a blank with eight. No cell was tested for whether bonds still join the silica to the hafnia.", "check_against_measurements": "At this dose the method failed its check. With La, Al and Y, mean shifts from the blank were 0.37 V off, where predicting no shift gives 0.29, though the three came out in the measured order. From the stack with no layer, which wasn't the check's zero, they were 0.20 V off. The measured values were interpolated or scaled from other doses, and the other elements and quantities are unchecked at this one. Measured with Gd alone, in other stacks: about −0.35 V from a cap of unknown dose, though +0.11 V without the gate's silicon overlayer (Caraveo-Frescas et al., Applied Physics Letters, 2012). Measured with La alone, in other stacks: −55 mV for each 10¹⁴/cm² (Suarez-Segovia et al., IEEE Electron Device Letters), and −0.35 V from a cap of unknown dose (Sato et al., VLSI Symposium 2008).", "limits": "There is no silicon channel, gate metal or fixed charge, and the layer was put at the interface by hand. The potentials have no explicit long-range electrostatics. PET-MAD's energies favour large dipoles more than r²SCAN's do, so it probably exaggerates differences between layers. The slab's free faces can set its gap. The melt's height is fixed by an assumed volume for each oxide, which the added thickness mostly repeats.", "note": "This is one small glass. Its step scatters from glass to glass by 0.6 to 1.2 V, depending on the layer, so only the mean of many is a prediction. A state's shares are of its weight inside VASP's PAW spheres, and another division would give other shares.", "zero_of_the_shifts": "The blank only adds HfO₂ to HfO₂, which should shift nothing, yet its vacuum step lies 0.41 ± 0.05 V from that of the stack with no layer, for an unknown cause. So the zero of these shifts is unsure by about that much, and those from the blank were mostly more negative than the measured ones.", "threshold_shift_of_all_cells_V": {"mean": -0.717, "standard_error": 0.077, "cells": 127, "mean_from_the_stack_with_no_layer": -0.307}, "r2SCAN": {"vacuum_step_hafnia_less_silica_eV": -1.547, "slab_gap_eV": 4.144, "highest_filled_state_shares": {"O": 0.9, "Si": 0.0, "Hf": 0.01, "La": 0.03, "Gd": 0.07}, "lowest_empty_state_shares": {"O": 0.14, "Si": 0.0, "Hf": 0.59, "La": 0.18, "Gd": 0.08}, "threshold_shift_V": 0.535, "largest_force_left_eV_per_angstrom": 0.303, "dopants": {"Gd": {"effective_coordination_number": 5.17, "oxygen_bond_angstrom": 2.279, "share_of_its_oxygens_on_Si": 0.48, "share_of_its_oxygens_on_Hf": 0.34}, "La": {"effective_coordination_number": 5.44, "oxygen_bond_angstrom": 2.415, "share_of_its_oxygens_on_Si": 0.44, "share_of_its_oxygens_on_Hf": 0.41}}, "Si_O_Si_bridges": 40, "oxygens_on_one_Si": 16, "O_O_bonds": 0}, "structure_from_the_learned_potentials": {"cell_angstrom": [10.5, 10.5, 31.0], "elements": "O O Si O O O O O O Si Si O Si Si Si O O O Si O O O Si O O O Si Si O O Si O O O Si O Si O O Si O O O O O Si O Si O Si Si O O Si Si Si O O O O O Si O O O O Si Si O O O O Hf O O Hf Hf O O Hf O O O Hf O O O O O O O O O Hf O O O Hf Hf O O Hf O Hf O O Hf O Hf O Hf O O O Hf O Hf Hf O O O O O Hf Hf O Hf Hf Hf Hf O O O O O O Hf O O O O Hf O O La Gd O O O O O La La O O O O O O Gd O Gd Gd O La O O Gd O Gd La O La O", "tags": "011110111000001011111011111000010110111000100010011000110110111011010101211221211111222112112222112221111222212121111222221121121111112211222222111111111111111111111111111111", "positions_angstrom": [[4.499, 5.243, 8.171], [2.096, 2.775, 9.801], [6.541, 5.795, 11.873], [8.085, 5.899, 11.413], [10.047, 8.949, 11.753], [5.368, 9.921, 8.001], [1.185, 7.375, 15.974], [8.844, 0.332, 10.284], [10.295, 6.572, 10.502], [0.792, 3.009, 8.821], [7.914, 2.068, 6.547], [8.447, 5.785, 8.68], [2.76, 0.124, 5.807], [0.438, 2.083, 6.036], [8.739, 6.569, 10.075], [2.792, 8.955, 5.393], [2.274, 4.98, 18.044], [8.279, 8.155, 9.982], [0.524, 7.608, 11.536], [9.107, 4.774, 14.02], [0.32, 5.045, 20.031], [0.823, 3.657, 5.652], [3.313, 8.507, 10.746], [6.016, 0.834, 10.015], [7.53, 2.492, 11.174], [9.908, 1.683, 12.235], [3.261, 3.445, 10.719], [3.788, 9.513, 8.194], [1.086, 4.467, 8.102], [6.609, 2.054, 5.542], [2.963, 7.455, 6.224], [4.237, 7.371, 10.033], [4.731, 3.863, 5.917], [6.029, 4.757, 12.971], [4.439, 5.815, 9.704], [4.02, 1.155, 5.388], [9.336, 3.8, 15.268], [3.474, 8.465, 16.26], [3.692, 8.775, 12.263], [8.201, 5.135, 7.223], [9.337, 1.757, 5.794], [6.716, 5.608, 6.654], [0.879, 7.089, 13.016], [8.079, 3.522, 7.251], [2.84, 0.066, 7.426], [6.01, 0.874, 8.416], [5.85, 5.536, 10.436], [5.057, 2.26, 6.074], [9.622, 5.495, 6.453], [9.071, 1.867, 10.874], [5.942, 2.03, 11.106], [3.342, 8.028, 7.701], [1.396, 0.926, 5.346], [5.08, 5.308, 6.642], [1.874, 8.792, 16.417], [6.991, 8.521, 13.323], [7.493, 1.018, 7.738], [4.806, 2.995, 10.418], [3.056, 3.16, 12.309], [1.676, 6.366, 6.241], [3.228, 5.042, 10.457], [3.811, 2.05, 13.286], [9.938, 2.772, 9.765], [4.261, 6.503, 5.843], [3.465, 9.77, 9.757], [7.487, 9.521, 12.14], [0.707, 5.04, 6.59], [8.65, 9.394, 10.992], [0.707, 1.94, 7.618], [6.189, 7.245, 12.62], [5.08, 1.998, 7.687], [5.238, 1.626, 12.539], [9.133, 4.713, 24.115], [5.542, 10.244, 21.878], [7.411, 9.905, 20.072], [3.882, 2.126, 25.22], [7.382, 2.127, 25.222], [8.166, 7.242, 19.727], [5.631, 6.075, 25.595], [2.09, 8.968, 20.203], [2.147, 10.233, 21.887], [9.175, 7.549, 21.997], [3.672, 7.755, 19.684], [9.159, 8.864, 20.48], [0.378, 8.85, 23.839], [9.134, 3.271, 25.644], [3.881, 8.849, 23.836], [5.89, 7.903, 18.206], [9.158, 2.178, 21.71], [3.886, 6.127, 23.636], [7.331, 4.823, 20.069], [8.734, 0.314, 17.076], [7.376, 8.848, 23.837], [9.126, 9.962, 24.122], [7.38, 6.129, 23.636], [9.127, 0.827, 25.594], [2.16, 5.001, 21.861], [0.405, 6.377, 21.601], [5.629, 9.965, 24.125], [7.386, 3.599, 23.828], [2.131, 3.268, 25.638], [0.428, 1.18, 21.527], [5.585, 2.264, 21.717], [5.615, 3.655, 20.241], [0.498, 2.501, 19.838], [0.382, 6.13, 23.635], [5.634, 4.715, 24.113], [5.63, 0.83, 25.601], [0.378, 7.372, 25.225], [9.096, 10.22, 22.019], [3.88, 7.373, 25.225], [3.696, 5.512, 15.441], [9.126, 8.517, 25.649], [5.639, 5.055, 21.972], [9.163, 3.608, 20.277], [1.78, 8.053, 10.662], [7.458, 6.322, 21.481], [0.38, 2.126, 25.218], [2.129, 6.073, 25.591], [3.884, 3.597, 23.826], [2.13, 0.826, 25.592], [0.378, 0.878, 23.635], [5.75, 7.545, 21.215], [7.321, 0.947, 21.52], [7.376, 7.373, 25.226], [2.185, 7.534, 21.714], [2.138, 3.86, 20.143], [2.129, 9.96, 24.12], [5.511, 9.04, 19.771], [3.976, 6.438, 21.449], [3.8, 10.372, 19.788], [9.141, 4.988, 21.948], [5.928, 0.247, 17.788], [1.614, 9.031, 18.038], [3.888, 0.878, 23.637], [2.13, 8.516, 25.647], [3.851, 1.132, 21.536], [2.133, 2.317, 21.725], [7.377, 0.879, 23.638], [0.382, 3.598, 23.824], [5.627, 8.52, 25.654], [2.134, 4.712, 24.113], [9.13, 6.075, 25.593], [5.632, 3.273, 25.64], [0.352, 0.859, 17.689], [9.886, 6.721, 14.612], [3.781, 2.52, 19.897], [2.285, 2.028, 17.208], [8.272, 8.126, 14.231], [4.19, 2.75, 14.728], [7.37, 2.248, 19.945], [7.667, 5.623, 17.784], [2.125, 3.88, 15.868], [0.27, 10.29, 19.996], [2.639, 0.988, 13.566], [4.046, 5.066, 19.972], [10.362, 2.487, 15.183], [6.0, 5.967, 16.392], [8.965, 3.554, 18.306], [0.558, 0.832, 13.791], [1.137, 10.035, 15.674], [4.146, 6.54, 17.488], [5.754, 4.29, 14.987], [5.61, 3.263, 18.106], [0.377, 6.419, 17.98], [10.265, 4.851, 16.221], [0.383, 7.746, 20.01], [4.189, 1.464, 18.019], [5.904, 9.022, 14.425], [7.472, 1.998, 17.702], [3.949, 7.594, 14.048], [8.924, 7.287, 16.836], [7.245, 9.031, 16.507], [7.813, 3.448, 15.874]]}, "structure_after_r2SCAN": {"cell_angstrom": [10.5, 10.5, 31.0], "elements": "O O Si O O O O O O Si Si O Si Si Si O O O Si O O O Si O O O Si Si O O Si O O O Si O Si O O Si O O O O O Si O Si O Si Si O O Si Si Si O O O O O Si O O O O Si Si O O O O Hf O O Hf Hf O O Hf O O O Hf O O O O O O O O O Hf O O O Hf Hf O O Hf O Hf O O Hf O Hf O Hf O O O Hf O Hf Hf O O O O O Hf Hf O Hf Hf Hf Hf O O O O O O Hf O O O O Hf O O La Gd O O O O O La La O O O O O O Gd O Gd Gd O La O O Gd O Gd La O La O", "tags": "011110111000001011111011111000010110111000100010011000110110111011010101211221211111222112112222112221111222212121111222221121121111112211222222111111111111111111111111111111", "positions_angstrom": [[4.499, 5.243, 8.171], [2.086, 2.796, 9.844], [6.644, 5.737, 11.725], [8.214, 5.826, 11.357], [10.183, 9.024, 11.636], [5.368, 9.921, 8.001], [1.361, 6.847, 15.588], [8.867, 0.335, 10.133], [10.378, 6.605, 10.358], [0.792, 3.009, 8.821], [7.914, 2.068, 6.547], [8.447, 5.785, 8.68], [2.76, 0.124, 5.807], [0.438, 2.083, 6.036], [8.812, 6.568, 10.028], [2.792, 8.955, 5.393], [2.335, 4.481, 17.777], [8.338, 8.144, 9.969], [0.625, 7.63, 11.374], [9.325, 4.268, 13.625], [0.357, 4.551, 19.574], [0.823, 3.657, 5.652], [3.398, 8.461, 10.722], [6.061, 0.794, 10.008], [7.576, 2.483, 11.14], [9.965, 1.546, 12.103], [3.298, 3.4, 10.756], [3.788, 9.513, 8.194], [1.086, 4.467, 8.102], [6.609, 2.054, 5.542], [2.963, 7.455, 6.224], [4.321, 7.326, 10.005], [4.731, 3.863, 5.917], [6.022, 4.818, 12.883], [4.5, 5.768, 9.697], [4.02, 1.155, 5.388], [9.459, 3.301, 14.896], [3.642, 7.966, 15.969], [3.696, 8.539, 12.279], [8.201, 5.135, 7.223], [9.337, 1.757, 5.794], [6.716, 5.608, 6.654], [0.958, 7.037, 12.812], [8.079, 3.522, 7.251], [2.84, 0.066, 7.426], [6.01, 0.874, 8.416], [5.963, 5.44, 10.296], [5.057, 2.26, 6.074], [9.622, 5.495, 6.453], [9.102, 1.849, 10.795], [6.005, 2.002, 11.069], [3.342, 8.028, 7.701], [1.396, 0.926, 5.346], [5.08, 5.308, 6.642], [2.034, 8.268, 16.057], [7.1, 8.407, 13.119], [7.493, 1.018, 7.738], [4.83, 2.935, 10.411], [3.185, 3.091, 12.369], [1.676, 6.366, 6.241], [3.328, 5.012, 10.545], [3.838, 1.764, 13.17], [9.926, 2.808, 9.723], [4.261, 6.503, 5.843], [3.572, 9.763, 9.784], [7.623, 9.559, 12.096], [0.707, 5.04, 6.59], [8.733, 9.429, 10.901], [0.707, 1.94, 7.618], [6.277, 7.256, 12.27], [5.08, 1.998, 7.687], [5.362, 1.564, 12.519], [9.253, 4.163, 23.626], [5.643, 9.728, 21.357], [7.578, 9.38, 19.654], [4.001, 1.576, 24.732], [7.501, 1.577, 24.734], [8.425, 6.678, 19.26], [5.75, 5.526, 25.107], [2.227, 8.474, 19.811], [2.244, 9.708, 21.471], [9.283, 7.026, 21.572], [3.845, 7.358, 19.289], [9.296, 8.349, 20.064], [0.497, 8.3, 23.35], [9.254, 2.721, 25.156], [4.001, 8.299, 23.347], [6.095, 7.327, 17.916], [9.251, 1.642, 21.256], [4.005, 5.577, 23.148], [7.462, 4.316, 19.617], [8.82, -0.265, 16.775], [7.496, 8.298, 23.349], [9.246, 9.412, 23.634], [7.499, 5.579, 23.148], [9.247, 0.277, 25.106], [2.298, 4.47, 21.305], [0.541, 5.847, 21.142], [5.749, 9.416, 23.636], [7.506, 3.049, 23.34], [2.25, 2.719, 25.15], [0.541, 0.664, 21.087], [5.681, 1.745, 21.275], [5.738, 3.164, 19.817], [0.596, 2.019, 19.454], [0.502, 5.58, 23.147], [5.754, 4.165, 23.625], [5.75, 0.28, 25.113], [0.498, 6.822, 24.736], [9.229, 9.707, 21.577], [4.0, 6.823, 24.736], [3.804, 4.994, 15.201], [9.245, 7.967, 25.161], [5.749, 4.502, 21.508], [9.263, 3.081, 19.86], [1.853, 8.095, 10.484], [7.596, 5.83, 21.011], [0.5, 1.576, 24.73], [2.249, 5.524, 25.103], [4.004, 3.048, 23.338], [2.25, 0.277, 25.103], [0.497, 0.328, 23.147], [5.934, 7.02, 20.794], [7.428, 0.425, 21.057], [7.496, 6.823, 24.738], [2.344, 6.993, 21.267], [2.186, 3.359, 19.586], [2.249, 9.411, 23.631], [5.606, 8.676, 19.286], [4.171, 5.965, 20.968], [3.793, 9.961, 19.35], [9.26, 4.452, 21.506], [5.946, -0.406, 17.652], [1.693, 8.457, 17.668], [4.007, 0.328, 23.149], [2.249, 7.966, 25.159], [3.934, 0.668, 21.075], [2.242, 1.771, 21.288], [7.497, 0.329, 23.15], [0.502, 3.049, 23.336], [5.746, 7.97, 25.165], [2.253, 4.163, 23.625], [9.25, 5.526, 25.105], [5.752, 2.723, 25.151], [0.448, 0.334, 17.291], [9.965, 6.281, 14.264], [3.906, 2.119, 19.458], [2.266, 1.68, 17.018], [8.379, 7.787, 13.895], [4.166, 2.181, 14.733], [7.434, 1.762, 19.526], [7.835, 5.098, 17.37], [2.127, 3.462, 15.573], [0.382, 9.788, 19.565], [2.65, 0.699, 13.129], [4.352, 4.715, 19.397], [10.463, 1.972, 14.914], [6.16, 5.539, 16.007], [9.1, 2.925, 17.887], [0.59, 0.289, 13.409], [1.344, 9.551, 15.338], [4.312, 5.996, 17.277], [5.79, 3.782, 14.75], [5.716, 2.779, 17.595], [0.462, 6.048, 17.619], [10.284, 4.382, 15.91], [0.532, 7.264, 19.649], [4.261, 1.031, 17.523], [6.04, 8.795, 14.273], [7.593, 1.487, 17.274], [4.202, 7.086, 13.821], [9.069, 6.812, 16.426], [7.372, 8.474, 16.262], [7.918, 2.969, 15.462]]}, "run_times": ["melt and quench of 2 cells with the learned potential PET-MAD, 64 runs (174 atoms): 2,532 to 4,941 s each on 4 vCPUs (AMD EPYC, Intel Xeon).", "r²SCAN relaxation in VASP, 127 runs (174 atoms): 2,236 to 8,205 s each on 16 vCPUs (AMD EPYC, Intel Xeon).", "HSE06 single point in VASP, 4 runs (174 atoms): 1,864 to 2,504 s each on 16 vCPUs (AMD EPYC, Intel Xeon)."]}